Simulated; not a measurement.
{"formula": "MnP4", "space_group": "Cc", "property": "surface energy and band edges", "of": {"face": "(1 1 0)", "terminations": ["half a plane of P, with P at 0.53 Å and MnP at 0.75 Å beneath it as cut", "half a plane of P, with P at 0.46 Å and P at 0.57 Å beneath it as cut"]}, "method": {"name": "r²SCAN on a slab, with HSE06 for the band edges that are marked so", "program": "dft", "known_error": "In our tests on ten faces, ionisation energies were on average 0.4 eV off in HSE06 and 0.8 in r²SCAN, and up to 1.1 and 1.7 too low (MgO), and seven faces' affinities 0.3 and 0.4 eV off on average, and up to 0.9 and 1.2; the surface energy is untested."}, "notes": ["The slab has no spin, so any moment that Mn would take up at the face is left out.", "The band edges given are the crystal's own.", "Broken P–P bonds may be left dangling, and a face that rebonds can have a far lower energy and other band edges.", "The surface stress is rough: in our test on one face of a metal, it went from 0.8 to 1.9 N/m with the mesh and the thickness.", "The cut leaves half of one plane on each side, and a face that ends in a whole plane can have very different values.", "The cut breaks 7.1 Mn–P (2.23 to 2.33 Å) and 7.1 P–P (2.18 to 2.24 Å) bonds per nm², for the two new faces together.", "The slab's two sides differ, so its energy and stress are their means, and any pair of numbers is in the order of the terminations.", "The slab is bare and stoichiometric. A learned potential (PET-OMat) chose its cut and starting positions, from which r²SCAN relaxed it, with its middle held. A reconstruction may have been missed."], "caution": "Some of these results are doubtful; see the notes after them.", "structure": {"cell": {"a": 5.096, "b": 10.503, "c": 10.859, "beta": 93.82}, "sites": [["Mn", "4a", 0, 0.1, 0], ["Mn", "4a", 0.2184, 0.2278, 0.2217], ["P", "4a", 0.0186, 0.1156, 0.7875], ["P", "4a", 0.0303, 0.4183, 0.7624], ["P", "4a", 0.1873, 0.4498, 0.9573], ["P", "4a", 0.1951, 0.2467, 0.4405], ["P", "4a", 0.2885, 0.0555, 0.5215], ["P", "4a", 0.3033, 0.2533, 0.021], ["P", "4a", 0.4135, 0.1199, 0.7113], ["P", "4a", 0.425, 0.4276, 0.6966]], "relaxed_in": "r²SCAN", "starting_structure": "a calculated one from the Materials Project", "slab": {"atoms": 200, "thickness_A": 22.9, "surface_cell": {"a": 10.86, "b": 11.67, "gamma": 91.7}}}, "values": {"mean_surface_energy_J_per_m2": 1.45, "ionisation_energy_eV": [5.07, 5.2], "electron_affinity_eV": [4.32, 4.45], "ionisation_energy_hse06_eV": [5.48, 5.7], "electron_affinity_hse06_eV": [3.76, 3.97], "work_function_eV": [5.06, 5.19], "mean_tensile_surface_stress_averaged_over_directions_N_per_m": 1.6, "outer_atoms_move_out_from_slab_middle_A": [{"P": -0.12}, {"P": -0.16}]}, "ground_state": {"method": "r²SCAN", "program": "dft", "energy_above_hull_meV_per_atom": 0, "magnetic_order": "none"}, "notes_on_the_results": {"notes": ["Relaxing forms new P–P bonds of 2.36 Å in place of severed ones.", "The slab has no gap, because its faces have states of their own or charge passes between them. Moments or a larger reconstruction could open a gap and lower the energy.", "HSE06 was run on a mesh that is coarse for a slab with no gap, so its band edges are less sure.", "Another cut of this face gives 1.39 J/m², as the mean of its two sides.", "The remaining notes are on the crystal's structure and ground state.", "At its size, the gap in r²SCAN is typically 20 to 40% too narrow, by our tests, and can be under half the real one."]}, "run_times": {"this_property": ["The learned potential PET-OMat, first guess at the structure, which DFT may not use (20 atoms): 9 s on 4 vCPUs (Intel Xeon).", "The learned potential PET-OMat, screening and relaxations of candidate slabs, 4 runs: from 85 s (at most 200 atoms, 1 face) to 6.1 min (at most 128 atoms, 14 faces) on 16 vCPUs, summing to 13 min.", "r²SCAN single point, 19 runs: from 22 s (40 atoms, 18 k-points, cell with vacuum) to 21 min (200 atoms, 25 k-points, cell with vacuum) on 16 vCPUs (Intel Xeon), summing to 86 min.", "r²SCAN single point, 6 runs: from 23 s (20 atoms, 16 k-points, cell with vacuum) to 5.3 min (20 atoms, 750 k-points) on 4 vCPUs, summing to 13 min.", "r²SCAN relaxation in a fixed cell, 2 runs (20 atoms, cell with vacuum): 46 s (20 k-points, 5 steps) and 69 s (56 k-points, 4 steps) on 4 vCPUs (Intel Xeon 6975P-C).", "r²SCAN relaxation in a fixed cell, 9 runs (cell with vacuum): from 35 s (60 atoms, 15 k-points, 8 steps) to 17 min (200 atoms, 16 k-points, 9 steps) on 16 vCPUs, summing to 42 min.", "HSE06 single point with band energies (20 atoms, 75 k-points, bands at 4 k-points): 1.8 min on 16 vCPUs (Intel Xeon).", "r²SCAN single point with band energies (20 atoms, 75 k-points, bands at 1 k-point): 44 s on 4 vCPUs (Intel Xeon).", "r²SCAN single point with band energies (60 atoms, 18 k-points, bands at 22 k-points, cell with vacuum): 1.7 min on 16 vCPUs (Intel Xeon).", "HSE06 single point, 4 runs (cell with vacuum): from 93 s (20 atoms, 16 k-points) to 10 min (120 atoms, 4 k-points) on 16 vCPUs (Intel Xeon), summing to 20 min.", "Together these used 45 vCPU-hours.", "These runs were for 4 cuts of its faces together."]}}